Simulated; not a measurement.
{"formula": "Ag", "space_group": "Fm-3m", "property": "the elastic constants, and the bulk, shear and Young's moduli", "method": {"name": "small strains, starting from the crystal as relaxed in OFR2", "program": "VASP 6.6.1", "run_in": "OFR2", "as_run": ["VASP strained the relaxed crystal, in OFR2."], "in_general": "The cell is strained slightly along each independent direction, its atoms are relaxed, and the elastic constants are read from the stresses, in the ground state's own method and magnetic order. The moduli are Hill's means for a dense polycrystal at 0 K. They say how a perfect crystal gives at first, and nothing of when it yields or breaks. Our DFT code, VASP or ABINIT gives the forces and stresses, and our own scripts fit the constants to them. Outside our DFT code they also relax the atoms, and they correct VASP's stress for its cutoff."}, "notes": ["VASP strained the relaxed crystal, in OFR2."], "values": {"bulk_modulus_in_GPa": 118, "shear_modulus_in_GPa": 32, "Young's_modulus_in_GPa": 88}, "structure": {"cell": {"a": 4.066}, "sites": [["Ag", "4a", 0, 0, 0]], "relaxed_in": "OFR2", "starting_structure": "a measured one from the Crystallography Open Database"}, "notes_on_the_results": {"notes": ["Elastic constants in GPa (atoms relaxed under strains of about 2%): C₁₁ = 141, C₁₂ = 106, C₄₄ = 48.7.", "A polycrystal, by Hill's mean: bulk modulus 118 GPa, shear modulus 32.1 GPa, Young's modulus 88.2 GPa, Poisson's ratio 0.38."]}, "run_times": {"this_calculation": ["The learned potential PET-OMat, finite-difference Hessian to precondition DFT's relaxation, 2 runs (1 atom): 1 s each on 4 vCPUs (AMD EPYC).", "VASP, OFR2 relaxation in a fixed cell for the elastic constants, 2 runs (1 atom, 28×28×28 k-mesh, 1 step): 2.9 to 3.9 min each on 16 vCPUs (AMD EPYC).", "Together these used 1.8 vCPU-hours."]}}